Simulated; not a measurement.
{"film": "amorphous In–Ga–Sn oxide (In:Ga:Sn = 1:1:1)", "defect": "an oxygen vacancy", "series": "Oxygen vacancies in amorphous In–Ga–Sn oxide (In:Ga:Sn = 1:1:1), from site to site", "method": "Plane-wave PAW DFT in our DFT code, at the one k-point (¼, ¼, ¼) and at the film's own fixed lattice. r²SCAN found the structures, with the middle of a smooth cutoff at 330 eV in the searches and then at 540 eV. HSE06, DD-PBE0 and HISS are single points at those structures, at 510 eV. DD-PBE0 has 1/ε∞ = 0.269 of exact exchange, by the film's calculated ε∞, and HISS is a double range-separated hybrid. An even number of electrons was relaxed without spin, and then tested for a lower magnetic state in r²SCAN, but in the hybrids only at saddles with a narrow gap. \"HSE06, relaxed\" is no single point, but has each structure converged again in HSE06. At each charge DFT relaxed starting structures about the site, and for a full shell that stayed there a learned potential proposed more. The lowest form at the site was taken, which needn't be the lowest in the cell. Where hops were searched, it then settled, step by step, into any lower minimum that it reaches with its electrons kept, either over less than 0.2 eV or, if that minimum is no hop away, by a way no higher than its lowest hop. Values are for the settled form unless they say otherwise. A vacancy lies at that O site of the perfect film which is left over when all O are matched to those by the least movement, so it can move while trapped electrons stay on some of the same metals. An ionised one often settles at another site, and its main level then includes that move. Annealing, which wasn't done, would let an ionised one find lower sites and the glass close up further about it, and so raise its levels. Where no other start held two electrons, some moved metals or an O by 1 to 3 Å to make room for them, and how fast such a form arises is unknown. A formation energy has the Fermi level at the conduction edge, counts O from ½O₂ and H from ½H₂ at rest, and has Kumagai and Oba's correction for a charge's images. A level (q/q′) is the Fermi level at which those charges tie. Levels are counted from the same method's conduction edge in the perfect cell, with its atoms at rest, so a negative one is in the gap and a positive one in the band. That edge is at Γ, from a 2×2×2 mesh. Electrons that spread over more than a quarter of the atoms are the band's, and give no value. Atoms' shares and charges, lengths and harmonic wavenumbers are r²SCAN's. A free energy adds the ideal gas and three modes for each atom that comes or goes, and no other change in the film's vibrations or edges. To see whether the glass itself had relaxed, each full shell's form was undone, with any missing O put back in the best of up to 25 holes. A form one hop away wasn't, and may include such a gain. It's the end of one of the lowest few hops, and others may end lower. A metal counts as bonded to O and to H within 2.65 and 2.45 Å for In, 2.35 and 2.2 Å for Ga and 2.6 and 2.35 Å for Sn. A bond to O is broken or made if it passes that by 0.15 Å on both sides. Coordinates are in Å from the O, the vacant site, the H or the middle of two H.", "film's_making": "The film is modelled by 6 cubic and periodic cells of 152 atoms, with no surface and no hydrogen of their own. They're fully oxidised (In at +3, Ga at +3, Sn at +4), so no cation dopes them, and they have no carriers. A learned potential cooled each from a melt, at 30 K/ps from 1,900 to 700 K, at no pressure. Its cations began mixed at random, and cells so small can't show whether they would separate. r²SCAN relaxed the cells to zero pressure, though a cube keeps a shear stress, mostly of 1 to 2 GPa, and aged them: it put a vacancy (neutral, and +2) or a proton at each O, or a hydride beside each metal atom, relaxed, undid that and relaxed again, and kept forms that were over 0.04 eV lower with no O–O or metal–metal bond. A wider search can still find lower ones. A sputtered or ALD film isn't made so, and its structure may differ.", "known_errors": "A random sample of defects was repeated, across some tens of amorphous oxides of In or Sn with various other cations. At the same structures, 34 r²SCAN levels differed in VASP by 0.03 eV, and 70 formation energies by 0.05 (root mean squares; 2 and 4% of the gap). From each method's conduction edge, 136 levels lay on average 0.53 eV higher in r²SCAN than in the RPA with G₀W₀'s edge, and 0.38 higher in HSE06 (20 and 14% of G₀W₀'s gap). DD-PBE0's and HISS's differed from the RPA's by 2 and 4% of it (root mean squares), though their gaps are 19 and 23% wider. None of those was a one-electron level, or that of a hydroxyl's own search. The following tests are of the same methods in amorphous In–Ga–Zn oxides, and not in this film. At 34 sites r²SCAN's search was repeated with twice the effort and another seed. Of their 60 forms, 49 kept their energy within 0.05 eV. Seven came out lower, by up to 0.4 eV (about 30% of r²SCAN's gap), and four higher, by up to 0.75. Forms in five compositions were relaxed again in cells eight times as large, in r²SCAN at the lower cutoff and with no new search. Some bare vacancies then gave their electrons to the band, and fell by 0.4 to 1.5 eV (30% of r²SCAN's gap or more), so the small cell can hold forms that a film wouldn't. They were all three neutral ones whose filled level lay within 0.3 eV of the conduction edge, three of 13 from there to 0.7, and seven of nine at +1 within 0.6, but none of 13 deeper forms. With electrons kept at the defect, 39 levels moved by 0.05 eV (root mean square; 4% of that gap), and 81 formation energies by 0.06, but 20 others, in which more than five atoms move over 0.5 Å, by 0.18 (15%). Where the ionised vacancy barely stays at its site, how far it settles depends on the search. ", "lab_check": "Nothing that this method gives for defects in this film has been checked against measurements. Against six measured amorphous oxides with Sn or Mg, HSE06's gaps were on average 31% too narrow, and HISS's and DD-PBE0's 12 and 15% off (root mean squares). What follows is of the same method in oxides of In, Ga and Zn alone. We found no measured thermodynamic level or formation energy of this defect in an amorphous film, so those and their trends with composition are unchecked. In crystalline ZnO, each method makes the vacancy deep, with no stable +1 charge, as is observed. Its filled level's depth there was 32% (1.0 eV) less than its absorption peak's energy in HSE06, which misses our bar of 0.8 eV, and 9 to 11% less in DD-PBE0 and HISS. With no bar set, 53 neutral vacancies' filled levels in amorphous InGaZnO₄ were compared with the mean optical depths of states in two sorts of transistor, which were put down to vacancies only by comparison with DFT. On average HSE06's were 17 and 31% too shallow, DD-PBE0's 36 and 13% too deep, and HISS's within 15%. HSE06's gap of amorphous InGaZnO₄ is 21% under measured ones, and DD-PBE0's and HISS's are 8 to 9% over.", "cell": {"atoms": "In19 Ga19 Sn19 O95", "side_Å": 12.46, "film's_density_g/cm³": 6.24}, "site": "cell 1, site 128 (In3Sn), an O that was chosen at random, apart from its cell's others", "that_O_in_the_perfect_film": {"its_metals_(and_how_many_O_each_has)": "Sn at 2.05 Å (5 O), In at 2.09 Å (5 O), In at 2.29 Å (6 O), In at 2.30 Å (6 O)", "Bader_charge_e": -1.28, "electron's_potential_energy_over_the_mean_at_O_eV": -0.25, "atoms_within_3.5_Å_xyz": "O 0.00 0.00 0.00; Sn -0.89 -1.83 0.24; In 1.36 0.14 -1.58; In 0.37 1.42 1.76; In -1.68 1.40 -0.71; O -2.41 -0.29 0.77; O 1.65 -0.32 2.20; O -0.49 2.77 0.24; O -0.38 1.41 -2.49; O -2.35 -0.30 -1.81; O 0.54 -2.96 -0.61; O 0.29 -1.07 -2.92; O 3.05 -0.61 -0.37; O -0.63 -2.55 2.07; O -1.11 0.28 3.17; O 2.18 2.31 1.19"}, "cell's_gap_eV": {"r²SCAN": 1.61, "HSE06": 2.61, "DD-PBE0": 3.49, "HISS": 3.57, "HSE06, relaxed": 2.64}, "calculated_static_permittivity_in_the_correction": 13.7, "charges": [{"charge": "+2", "starting_structures": "30, of which 2 went to another place or bonding", "film's_change": {"furthest_move": "O by 1.16 Å", "move_over_0.5_Å": "2 O", "bonds_broken": "1 In–O, 1 Ga–O and 1 Sn–O", "bonds_made": "1 In–O and 1 Sn–O"}, "atoms_within_3.5_Å_xyz": "O 0.45 -1.87 -0.91; O -1.97 -0.27 0.76; In 1.37 -0.09 -1.69; O 1.42 -0.45 1.81; In -1.76 1.42 -0.74; Sn -0.97 -2.20 0.37; In 0.35 1.41 1.99; O -0.45 2.56 0.37; O -0.34 1.34 -2.38; O -2.39 -0.24 -1.86; O 3.13 -0.70 -0.48; O 2.38 1.76 -1.48; O -1.05 0.29 3.25; O 2.13 2.33 1.37; O -0.61 -2.56 2.25", "formation_energy_eV": {"r²SCAN": 3.14, "HSE06": 3.24, "DD-PBE0": 4.04, "HISS": 4.38, "HSE06, relaxed": 3.36}, "of_which_the_images'_correction_in_r²SCAN_eV": 0.41, "a_lower_form_one_hop_away": {"hop": "the vacancy moves", "barrier_in_r²SCAN_eV": 0.4, "formation_energy_eV": {"r²SCAN": 2.45, "HSE06": 2.58, "DD-PBE0": 3.37, "HISS": 3.66, "HSE06, relaxed": 2.74}}}, {"charge": "+1", "starting_structures": "4, of which 2 gave electrons to the conduction band", "trapped_electrons": {"of_the_highest_filled_level": "Sn with 4 O has 28% (and gains 0.50 e)"}, "film's_change": {"furthest_move": "O by 1.42 Å", "move_over_0.5_Å": "1 O", "bonds_broken": "1 In–O and 1 Ga–O", "bonds_made": "1 In–O"}, "trapped_electrons'_Kohn–Sham_level_eV": {"r²SCAN": -0.47, "HSE06": -0.96, "DD-PBE0": -1.76, "HISS": -1.55, "HSE06, relaxed": -1.1}, "formation_energy_eV": {"r²SCAN": 3.72, "HSE06": 3.64, "DD-PBE0": 4.07, "HISS": 4.41, "HSE06, relaxed": 3.74}, "of_which_the_images'_correction_in_r²SCAN_eV": 0.13}, {"charge": "0", "starting_structures": "34, of which 9 gave electrons to the conduction band", "trapped_electrons": {"of_the_highest_filled_level": "Sn with 4 O has 17% (and gains 0.68 e), In with 4 O has 14% (and gains 0.44 e)", "closest_of_those_metals": "Sn–In at 2.94 Å, against 3.51 in the perfect film"}, "film's_change": {"furthest_move": "In by 0.45 Å", "bonds_broken": "1 Ga–O"}, "atoms_within_3.5_Å_xyz": "In 1.10 0.01 -1.23; Sn -0.72 -1.82 0.17; O -2.31 -0.13 0.75; In -1.82 1.49 -0.73; In 0.32 1.50 1.98; O 1.48 -0.38 2.04; O -0.49 2.61 0.34; O -0.42 1.41 -2.42; O -2.39 -0.26 -1.83; O 2.99 -0.67 -0.35; O 0.28 -1.10 -2.90; O 0.66 -3.12 -0.59; O 2.33 1.73 -1.52; O -0.62 -2.60 2.02; O 2.13 2.30 1.30; O -1.12 0.30 3.20", "trapped_electrons'_Kohn–Sham_level_eV": {"r²SCAN": -0.85, "HSE06": -1.47, "DD-PBE0": -2.28, "HISS": -2.08, "HSE06, relaxed": -1.6}, "formation_energy_eV": {"r²SCAN": 3.39, "HSE06": 3.05, "DD-PBE0": 3.09, "HISS": 3.41, "HSE06, relaxed": 3.12}, "a_lower_form_one_hop_away": {"hop": "the vacancy moves", "barrier_in_r²SCAN_eV": 2.07, "formation_energy_eV": {"r²SCAN": 2.68, "HSE06": 2.57, "DD-PBE0": 2.63, "HISS": 3.09, "HSE06, relaxed": 2.66}}}], "level_(+2/0)_from_the_conduction_edge_eV": {"r²SCAN": 0.12, "HSE06": -0.1, "DD-PBE0": -0.47, "HISS": -0.49, "HSE06, relaxed": -0.12}, "that_level_with_the_lower_forms_one_hop_away_eV": {"r²SCAN": 0.12, "HSE06": 0.0, "DD-PBE0": -0.37, "HISS": -0.29, "HSE06, relaxed": -0.04}, "stable_charge_at_the_conduction_edge,_before_any_hop": {"r²SCAN": "+2", "HSE06": "0", "DD-PBE0": "0", "HISS": "0", "HSE06, relaxed": "0"}, "those_methods_agree_on_it": false, "levels_with_every_charge_at_the_chosen_site_eV": {"(+2/+1)": {"r²SCAN": 0.58, "HSE06": 0.4, "DD-PBE0": 0.03, "HISS": 0.03, "HSE06, relaxed": 0.38}, "(+1/0)": {"r²SCAN": -0.33, "HSE06": -0.59, "DD-PBE0": -0.98, "HISS": -1.01, "HSE06, relaxed": -0.62}}, "correlation_energy_U_there,_the_second_electron's_level_less_the_first's_eV": {"r²SCAN": -0.91, "HSE06": -1.0, "DD-PBE0": -1.01, "HISS": -1.04, "HSE06, relaxed": -0.99}, "notes": ["At charge +1, in r²SCAN, the highest filled level lies over the conduction edge or within 0.6 eV of it, so in a larger cell the band may take its electrons.", "HSE06's relaxation of the perfect film moved an atom by 0.5 Å, so its formation energies may include a change of the film's own."], "note_on_the_runs": "A run of rough relaxations has up to four, with the time of all and the steps of the longest.", "run_times": ["rough r²SCAN relaxations of a search, in our DFT code, 30 runs (151 to 152 atoms): 56 to 4,187 s each on 4 vCPUs (AMD EPYC, AMD EPYC 9755, Intel Xeon).", "relaxations with a learned potential, and not DFT, 2 runs (151 atoms): 6 to 13 s each on one shared H100.", "r²SCAN relaxation and single point, in our DFT code, 6 runs (151 to 152 atoms): 197 to 451 s each on 8 vCPUs (AMD EPYC, AMD EPYC 9755, Intel Xeon).", "single points in HSE06, DD-PBE0, HISS, with the search for lower states, in our DFT code, 4 runs (151 to 152 atoms): 39 to 134 s each on one H100.", "HSE06 relaxation and single point, in our DFT code, 4 runs (151 to 152 atoms): 21 to 59 s each on one H100.", "the molecule O₂ in each method, in our DFT code (2 atoms): 188 s on 8 vCPUs (Intel Xeon).", "r²SCAN force constants by finite differences, in our DFT code (152 atoms): 198 s on 8 vCPUs (AMD EPYC 9755).", "single points in r²SCAN, HSE06, DD-PBE0, HISS, with the search for lower states, in our DFT code (152 atoms): 102 s on one H100.", "single points in HSE06, with the search for lower states, in our DFT code (152 atoms): 38 s on one H100."]}